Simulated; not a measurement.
{"fragment": "SiCl3N(C(CH3)(NCH3))(CH3)", "formula": "SiC4H9N2Cl3", "face": "δ-Ni₂Si(100)", "about": "Part of a network of reactions for the thermal atomic layer deposition of Ni2Si on itself. The slab was cut from the crystal at rev-vdW-DF2's lattice (a = 5.016, b = 3.715, c = 7.040 Å), and is 6.9 Å thick, with its lowest 44% of atoms held and Ni outermost. In rev-vdW-DF2 it had the lowest surface energy, by only 1 to 3%, of 57 endings of 9 low-index faces that aren't polar, each in its smallest cell, at chemical potentials midway between those of the film's equilibria with its two neighbouring solids. In rev-vdW-DF2's tests of this slab with Cl, CO and an adatom, a finer k-mesh than the energies' moved an energy of adsorption by up to 0.007 eV (0.5%), a wider cell (where the site was the same) by 0.009 eV (0.7%), and more held layers by 0.07 eV (5.0%), where the percentages are of those energies' mean size. The film is taken to be this form of the crystal, though it may grow in another, or be amorphous.", "method": "Plane-wave PAW DFT. rev-vdW-DF2 made the structures and vibrations, from starts that learned potentials proposed, and r²SCAN+rVV10, optB88-vdW and RPBE are single points on those structures. optB88-vdW is close kin to rev-vdW-DF2, so their agreement shows little, and RPBE has no dispersion, so it binds large fragments too weakly. A star marks what is adsorbed. Each fragment is alone in its cell on a clean face, where a film that grows is crowded and rough. Energies are electronic, with no zero-point energy unless they say so. The slab is Ni72Si36, with its lowest 48 atoms held, in a cell of 1.57 nm² by 25 Å, with a dipole correction. Its k-mesh is 2×2 shifted for structures and 2×2 shifted for energies, which are extrapolated from a Gaussian smearing of 0.2 eV. Each energy had a search for lower electronic states. rev-vdW-DF2's also tested for a magnet, and the other methods have spin only where it found one. Free molecules and solids were relaxed in rev-vdW-DF2 too, in cells and meshes of their own, and each method has one cutoff for them and the slab. Atoms count as bonded within 1.22 times the sum of their covalent radii plus 0.1 Å, and hollows of different stacking aren't told apart. Wavenumbers are with the slab held still, so by the reduced mass the stretch of a bond to one of its atoms is too low, by up to about half where that atom is much the lighter.", "search": "The learned potential PET-MAD relaxed 112 starts, which were made by bringing the free molecule down onto the face, so a form that lies behind a barrier isn't among them. It then tried 96 changes to the lowest. Another learned potential relaxed 144 more starts. DFT relaxed 4 of the proposed structures.", "known_errors": ["Against 9 binding energies of H, O and small molecules on Ru, Rh and Ir, derived from measurements, the mean absolute error was 0.33 eV (29% of the mean size) in rev-vdW-DF2, 0.49 (43%) in r²SCAN+rVV10, 0.33 (29%) in optB88-vdW and 0.29 (25%) in RPBE. In rev-vdW-DF2, all of them were too strong. RPBE's error is mostly that of NH₃ and two alkanes, which it binds too weakly or not at all. In rev-vdW-DF2, 7 differences between them of over 0.2 eV (0.61 on average) were 25% off, and 100% had the right sign. So rev-vdW-DF2 missed our pass mark (0.2 eV and 25%, with differences under 50% off and 85% right in sign). Trends between faces are barely tested. No measured case had a halogen, a precursor or a large ligand, or was on Mo or a compound.", "A random 75 early fragments were searched again, about three times as hard and from another seed. In rev-vdW-DF2 that found a state over 0.1 eV lower (3% of a mean formation energy) in 6 of them, by at most 0.8 eV. The larger ones among them had had about 50 to 65 starts on PET-MAD, where later ones have 112."], "in_rev-vdW-DF2": {"bonded": "N to 1 Ni; Cl to 1 Ni", "bonds_to_the_slab_Å": {"N5–Ni(s)": [1.98], "Cl19–Ni(s)": [2.36]}, "own_bonds_Å": {"C1–N5": 1.47, "N5–C6": 1.3, "C6–C7": 1.5, "C6–N11": 1.4, "N11–C12": 1.48, "N11–Si16": 1.73, "Si16–Cl17": 2.03, "Si16–Cl18": 2.05, "Si16–Cl19": 2.08}, "bader_charge_e": 0.01, "bader_charges_e": {"C1": 0.3, "N5": -1.11, "C6": 1.0, "C7": 0.01, "N11": -1.48, "C12": 0.3, "Si16": 2.9, "Cl17": -0.73, "Cl18": -0.73, "Cl19": -0.72}, "work_function_eV": {"clean": 4.96, "with_it": 3.95}, "d_band_centre_of_the_bonded_atoms_when_clean_eV": -1.34, "largest_move_of_a_slab_atom_Å": 0.14, "wavenumbers_cm-1": "27 37 42 58 71 83 98 112 129 155 164 176 184 199 215 224 239 263 293 335 384 389 471 519 543 575 593 702 869 966 1000 1042 1055 1074 1087 1121 1180 1283 1356 1383 1399 1407 1412 1421 1433 1438 1449 1553 2844 2900 2941 2968 2986 3001 3007 3042 3062", "poses_and_their_eV_above_it_on_the_structures_mesh": [["N to 1 Ni; Cl to 1 Ni", 0.0], ["N to 1 Ni; Cl to 1 Ni", 0.04]], "structure_Å": "C1 0.00 0.00 2.38; H2 0.80 -0.43 1.76; H3 0.24 -0.18 3.44; H4 -0.93 -0.53 2.13; N5 -0.10 1.44 2.08; C6 -0.73 2.17 2.95; C7 -1.62 1.56 4.00; H8 -1.00 1.08 4.78; H9 -2.27 0.79 3.57; H10 -2.24 2.31 4.51; N11 -0.54 3.55 2.98; C12 0.80 4.08 2.64; H13 1.54 3.29 2.84; H14 1.01 4.96 3.26; H15 0.89 4.37 1.57; Si16 -1.83 4.66 3.29; Cl17 -1.37 6.50 2.57; Cl18 -2.27 4.89 5.28; Cl19 -3.55 3.93 2.38; Ni(s) 0.03 1.85 0.14; Ni(s) -3.12 3.85 0.06"}, "doubts": ["Some of these results are doubtful; see the notes after them."], "notes_on_the_results": {"doubts": ["In DFT 1 of its 4 starts didn't stay whole, and the lowest of those became [CH3][N]1[C]2([CH3])[N]([CH3])[Si]12([Cl])([Cl])[Cl]*, so this minimum may be a high and short-lived one, whose energy is no guide to how strongly the face binds it."]}, "run_times": ["a search for a fragment's poses with the learned potential PET-MAD (127 atoms): 1,246 s on 16 vCPUs (AMD EPYC).", "relaxations with a learned potential, and not DFT (127 atoms): 29 s on one shared H100.", "rev-vdW-DF2 relaxation of a slab, 5 runs (108 to 127 atoms): 70 to 848 s each on 16 vCPUs (AMD EPYC).", "rev-vdW-DF2 single point on a slab, with a search for lower electronic states, 3 runs (108 to 127 atoms): 65 to 1,266 s each on 16 vCPUs (AMD EPYC, Intel Xeon).", "r²SCAN+rVV10 single point on a slab, with a search for lower electronic states, 2 runs (108 to 127 atoms): 272 to 374 s each on 16 vCPUs (AMD EPYC).", "optB88-vdW single point on a slab, with a search for lower electronic states, 2 runs (108 to 127 atoms): 76 to 103 s each on 16 vCPUs (AMD EPYC, Intel Xeon).", "RPBE single point on a slab, with a search for lower electronic states, 2 runs (108 to 127 atoms): 48 to 70 s each on 16 vCPUs (AMD EPYC).", "rev-vdW-DF2 force constants of an adsorbate by finite differences in the DFT code, 4 runs (127 atoms): 961 to 3,882 s each on 16 vCPUs (Intel Xeon)."]}